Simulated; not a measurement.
{"material": "GaN with Ca on 8.33% of the cation sites and Ti on 8.33% of the cation sites, as a (0001) film at 0% biaxial strain", "series": ["GaN with 4 X on cation sites and 4 Ti on cation sites, in a cell of 48 formula units, as a film at 0% strain: the element X changes", "GaN with 4 Ca on cation sites and 4 X on cation sites, in a cell of 48 formula units, as a film at 0% strain: the element X changes", "GaN with n Ca on cation sites and n Ti on cation sites, in a cell of 48 formula units, as a film at 0% strain: the number n changes", "GaN with 4 Ca on cation sites and 4 Ti on cation sites, in a cell of 48 formula units, as a film: the strain changes"], "method": "Plane-wave PAW DFT in our DFT code, with static nuclei, in a neutral periodic cell of 48 formula units, Ga40Ca4Ti4N48. Structures were searched with the learned potential PET-MAD, which also proposed the steps, and relaxed on r²SCAN+rVV10's forces at the k-point (¼, ¼, ¼). Values in r²SCAN, PBEsol and LDA are each relaxed again in that functional, on its own lattice, and HSE06's are single points on the r²SCAN+rVV10 structures. Energies, gaps and charges are taken on four k-points that include Γ, after a search for lower electronic states, which also tries spin in the main method, and in the others if the gap is narrow. A gap is between the last filled and the first empty level there, a defect's included. The smooth cutoff is centred at 570 eV, or 510 eV in HSE06. The film is a bulk cell with no surfaces, whose plane is held at this strain from the same composition's stress-free wurtzite phase (positive is tensile). Its height is free. The cations are in one fixed quasi-random arrangement. Coordinations are Hoppe's effective ones, with their weighted bond lengths. The layered structure is the wurtzite's own cell, relaxed with each column's mean buckling held at zero, so it needn't be a minimum. Two cells' levels are lined up by the mean electrostatic potential at their N atoms. There is no vibrational, surface or interface energy.", "known_errors": ["The checks against measurements give mean differences, for r²SCAN+rVV10 unless another method is named. Our marks were set beforehand. A value's is in brackets, and changes between compositions or stresses have to be within 50% of their size, with 80% going the right way.", "The lattice constant a, against AlScN and GaScN films: 0.8% off on 13 values (mark 1%); the changes are 31% off; 9 of 9 go the right way. This met our marks.", "The ratio c/a, against AlScN, AlBN, GaScN and ZnMgO films: 0.9% off on 20 values (mark 1.5%); the changes are 33% off; 12 of 12 go the right way. This met our marks.", "The HSE06 gap, against AlScN, AlBN, AlYN and ZnMgO films: 12% off on 13 values (mark 10%); the changes are 39% off; 7 of 8 go the right way. This missed our marks.", "The dopant's share past which rock salt is lower than wurtzite, against where it first appears in films: 33% off on 4 values (mark 25%). This missed our marks. It's 49% against 35 to 40% in AlScN, 37% against 58% in ZnMgO, and 19% against 30% in AlCrN.", "Other dopants weren't checked, nor the effects of vacancies or strain.", "VASP's r²SCAN+rVV10 differs by 1% on 7 energies (of 339 meV per formula unit on average).", "In undoped crystals, on 33 energies (of 350 meV per formula unit on average), the differences from the RPA are 3% for r²SCAN+rVV10, 5% for r²SCAN, 9% for PBEsol, 6% for LDA and 4% for HSE06.", "A doped cell's stress-free phases are searched twice, the second time harder. So a lower form may remain.", "Another quasi-random arrangement of the dopants changed 36 energies between phases by 5% on average, and 27 meV per formula unit at most."], "energy_over_the_wurtzite_phase_meV_per_formula_unit": {"layered hexagonal (held flat)": {"r²SCAN+rVV10": 457.4, "r²SCAN": 455.6, "PBEsol": 429.7, "LDA": 447.0, "HSE06": 465.1, "methods_agree_on_the_sign": "yes"}}, "lowest_of_these": {"r²SCAN+rVV10": "wurtzite", "r²SCAN": "wurtzite", "PBEsol": "wurtzite", "LDA": "wurtzite", "HSE06": "wurtzite"}, "changes": {"from": "GaN with Ca on 8.33% of the cation sites and Ti on 8.33% of the cation sites, stress-free", "the layered hexagonal (held flat) phase's energy over the wurtzite phase's, in meV per formula unit": {"r²SCAN+rVV10": 107.2, "r²SCAN": 96.1, "PBEsol": 104.1, "LDA": 113.3, "HSE06": 105.9, "methods_agree_on_the_sign": "yes"}, "the wurtzite phase's gap, in eV": {"r²SCAN+rVV10": -0.01, "r²SCAN": 0.0, "PBEsol": 0.0, "LDA": 0.0, "HSE06": 0.0, "methods_agree_on_the_sign": "too close to tell"}, "the wurtzite phase's last filled and first empty levels, in eV": {"HSE06": [0.0, 0.0]}}, "phases": {"wurtzite": {"search": "PET-MAD relaxed 17 starts, of which 17 kept this phase, and r²SCAN+rVV10 refined 1.", "r²SCAN+rVV10": {"a_A": 3.239, "c_A": 5.203, "c_over_a": 1.607, "mean_u": 0.3804, "least_and_most_buckling_of_a_column_A": [0.41, 0.7], "volume_per_cation_site_A3": 23.63, "by_element": {"Ga": {"coordination": 3.9, "bond_A": 1.949, "bader_charge_e": 1.65}, "Ca": {"coordination": 4.0, "bond_A": 2.254, "bader_charge_e": 1.45}, "Ti": {"coordination": 3.9, "bond_A": 1.94, "bader_charge_e": 2.05}, "N": {"coordination": 3.8, "bond_A": 1.954, "bader_charge_e": -1.67}}, "mean_stress_in_the_plane_GPa": 0.0}, "r²SCAN": {"a_A": 3.246, "c_A": 5.216}, "PBEsol": {"a_A": 3.242, "c_A": 5.21}, "LDA": {"a_A": 3.212, "c_A": 5.162}, "gap_eV": {"r²SCAN+rVV10": 2.03, "r²SCAN": 2.04, "PBEsol": 1.72, "LDA": 1.72, "HSE06": 2.98}}, "layered hexagonal (held flat)": {"r²SCAN+rVV10": {"a_A": 3.239, "c_A": 4.943, "c_over_a": 1.526, "mean_u": 0.5, "least_and_most_buckling_of_a_column_A": [0.0, 0.0], "volume_per_cation_site_A3": 22.45, "by_element": {"Ga": {"coordination": 3.1, "bond_A": 1.862, "bader_charge_e": 1.68}, "Ca": {"coordination": 4.1, "bond_A": 2.177, "bader_charge_e": 1.39}, "Ti": {"coordination": 3.8, "bond_A": 1.918, "bader_charge_e": 2.06}, "N": {"coordination": 3.1, "bond_A": 1.876, "bader_charge_e": -1.69}}, "mean_stress_in_the_plane_GPa": -18.9}, "r²SCAN": {"a_A": 3.246, "c_A": 4.995}, "PBEsol": {"a_A": 3.242, "c_A": 4.945}, "LDA": {"a_A": 3.212, "c_A": 4.889}, "gap_eV": {"r²SCAN+rVV10": 1.94, "r²SCAN": 1.93, "PBEsol": 1.63, "LDA": 1.65, "HSE06": 2.84}, "last_filled_and_first_empty_levels'_shifts_from_the_wurtzite_phase_eV": {"HSE06": [0.39, 0.25]}}}, "r²SCAN+rVV10_structure_of_the_wurtzite_phase": {"cell_A": [[9.716, 0.0, 0.0], [0.0, 11.22, 0.0], [0.0, 0.0, 10.406]], "fractional_positions": {"Ga": "0.9996 0.9993 0.9998; 0.1657 0.2474 0.9966; 0.0013 0.1648 0.2504; 0.1602 0.4089 0.2529; 0.9987 0.9992 0.5018; 0.1650 0.2517 0.5017; 0.9978 0.1671 0.7493; 0.1632 0.4121 0.7464; 0.0040 0.5003 0.9964; 0.1607 0.7535 0.0058; 0.9980 0.6664 0.2561; 0.1615 0.9202 0.2516; 0.9974 0.5009 0.5053; 0.1582 0.7532 0.5009; 0.9993 0.6679 0.7489; 0.1608 0.9176 0.7544; 0.3312 0.9962 0.9987; 0.5002 0.2556 0.0021; 0.3321 0.1704 0.2458; 0.5020 0.4099 0.2549; 0.4999 0.2473 0.4977; 0.3331 0.1583 0.7535; 0.3294 0.4951 0.0143; 0.5015 0.7478 0.0036; 0.5059 0.9235 0.2549; 0.5066 0.7518 0.4985; 0.4981 0.9137 0.7496; 0.8330 0.2550 0.9948; 0.6668 0.1636 0.2541; 0.6704 0.9979 0.5056; 0.8348 0.2467 0.5005; 0.6669 0.1678 0.7449; 0.8365 0.4186 0.7505; 0.6661 0.5008 0.9978; 0.8390 0.7486 0.9968; 0.8333 0.9216 0.2559; 0.6741 0.5014 0.5018; 0.8371 0.7528 0.5031; 0.6741 0.6707 0.7472; 0.8405 0.9148 0.7492", "Ca": "0.3329 0.0061 0.4969; 0.5002 0.4098 0.7447; 0.3318 0.6686 0.7644; 0.6662 0.0042 0.9845", "Ti": "0.3303 0.6681 0.2335; 0.3279 0.4996 0.4846; 0.8358 0.4150 0.2476; 0.6713 0.6683 0.2496", "N": "0.9971 0.0020 0.1882; 0.1625 0.2493 0.1843; 0.0005 0.1664 0.4382; 0.1552 0.4174 0.4376; 0.9996 0.0050 0.6889; 0.1658 0.2466 0.6908; 0.9972 0.1673 0.9389; 0.1687 0.4153 0.9389; 0.9993 0.4996 0.1890; 0.1597 0.7506 0.1959; 0.9958 0.6622 0.4405; 0.1448 0.9081 0.4311; 0.0013 0.4994 0.6917; 0.1478 0.7598 0.6838; 0.0040 0.6632 0.9404; 0.1635 0.9161 0.9460; 0.3333 0.9997 0.1933; 0.5039 0.2485 0.1909; 0.3301 0.1966 0.4251; 0.5082 0.4198 0.4437; 0.3282 0.9940 0.7112; 0.4963 0.2220 0.6768; 0.3348 0.1671 0.9443; 0.4955 0.4239 0.9645; 0.3299 0.4948 0.2097; 0.5060 0.7503 0.1973; 0.3322 0.6709 0.4271; 0.5214 0.9080 0.4354; 0.3095 0.4928 0.6562; 0.5197 0.7545 0.6799; 0.3292 0.6629 0.9920; 0.4780 0.8996 0.9348; 0.6705 0.0018 0.2013; 0.8339 0.2525 0.1896; 0.6695 0.1663 0.4411; 0.8362 0.4141 0.4320; 0.6717 0.9985 0.6977; 0.8349 0.2537 0.6868; 0.6655 0.1979 0.9270; 0.8363 0.4224 0.9417; 0.6697 0.5007 0.1945; 0.8343 0.7505 0.1910; 0.6740 0.6646 0.4315; 0.8349 0.9165 0.4435; 0.6893 0.5109 0.6826; 0.8374 0.7510 0.6884; 0.6685 0.6666 0.9420; 0.8561 0.9039 0.9321"}}, "run_times": ["one phase's search with PET-MAD, and its r²SCAN+rVV10 relaxations in our DFT code, 2 runs (96 atoms): 123 to 170 s each on 8 vCPUs (AMD EPYC).", "one phase's r²SCAN+rVV10 relaxations in our DFT code as a clamped film, with starts and steps from PET-MAD (96 atoms): 239 s on 8 vCPUs (Intel Xeon).", "one route's r²SCAN+rVV10 relaxations and elastic bands in our DFT code, with starts and steps from PET-MAD (96 atoms): 738 s on 8 vCPUs (AMD EPYC 9755).", "r²SCAN+rVV10 single points in our DFT code, with a search for lower electronic states and Bader charges (96 atoms): 729 s on 8 vCPUs (AMD EPYC 9755).", "the phases, bands and saddle relaxed again in r²SCAN, in our DFT code, with steps from PET-MAD (96 atoms): 647 s on 8 vCPUs (AMD EPYC 9755).", "r²SCAN single points in our DFT code, with a search for lower electronic states (96 atoms): 321 s on 8 vCPUs (AMD EPYC 9755).", "the phases, bands and saddle relaxed again in PBEsol, in our DFT code, with steps from PET-MAD (96 atoms): 562 s on 8 vCPUs (AMD EPYC 9755).", "PBEsol single points in our DFT code, with a search for lower electronic states (96 atoms): 91 s on 8 vCPUs (AMD EPYC 9755).", "the phases, bands and saddle relaxed again in LDA, in our DFT code, with steps from PET-MAD (96 atoms): 578 s on 8 vCPUs (AMD EPYC 9755).", "LDA single points in our DFT code, with a search for lower electronic states (96 atoms): 82 s on 8 vCPUs (AMD EPYC 9755).", "HSE06 single points in our DFT code, with a search for lower electronic states (96 atoms): 50 s on one H100."]}